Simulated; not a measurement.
{"formula": "Zr4AlGe7", "space_group": "I-4m2", "property": "electric field gradients and quadrupole couplings", "method": {"name": "r²SCAN", "program": "dft", "known_error": "In our tests on 74 crystals, 83 quadrupole couplings of various elements lay typically 10% from the measured ones, and within 25% four times in five, though small ones can be far off."}, "notes": ["The gradients are for atoms at rest. Vzz is the tensor's principal value of largest size. A coupling is the size of eQVzz/h, for the isotope's tabulated quadrupole moment Q (Stone, IAEA, INDC(NDS)-0833, 2021). A site's number counts its element's sites in the structure's order."], "values": {"sites": {"Zr1": {"Vzz_1e21_V_per_m2": -0.47, "asymmetry": 0.1, "isotope": "91Zr", "quadrupole_coupling_size_MHz": 2.02, "highest_NQR_line_MHz": 0.605}, "Zr2": {"Vzz_1e21_V_per_m2": -2.17, "asymmetry": 0.29, "isotope": "91Zr", "quadrupole_coupling_size_MHz": 9.23, "highest_NQR_line_MHz": 2.72}, "Al": {"Vzz_1e21_V_per_m2": -1.79, "asymmetry": 0.0, "Vzz_axis": "along c", "isotope": "27Al", "quadrupole_coupling_size_MHz": 6.36, "highest_NQR_line_MHz": 1.91}, "Ge1": {"Vzz_1e21_V_per_m2": -2.64, "asymmetry": 0.0, "isotope": "73Ge", "quadrupole_coupling_size_MHz": 12.5, "highest_NQR_line_MHz": 2.09}, "Ge2": {"Vzz_1e21_V_per_m2": -12.5, "asymmetry": 0.0, "isotope": "73Ge", "quadrupole_coupling_size_MHz": 59.0, "highest_NQR_line_MHz": 9.84}, "Ge3": {"Vzz_1e21_V_per_m2": -12.9, "asymmetry": 0.0, "isotope": "73Ge", "quadrupole_coupling_size_MHz": 61.2, "highest_NQR_line_MHz": 10.2}, "Ge4": {"Vzz_1e21_V_per_m2": 13.8, "asymmetry": 0.55, "isotope": "73Ge", "quadrupole_coupling_size_MHz": 65.5, "highest_NQR_line_MHz": 10.6}, "Ge5": {"Vzz_1e21_V_per_m2": 16.0, "asymmetry": 0.47, "isotope": "73Ge", "quadrupole_coupling_size_MHz": 75.6, "highest_NQR_line_MHz": 12.4}}}, "structure": {"cell": {"a": 3.802, "c": 30.124}, "sites": [["Zr", "4e", 0, 0, 0.1776], ["Zr", "4f", 0, 0.5, 0.0743], ["Al", "2a", 0, 0, 0], ["Ge", "2b", 0, 0, 0.5], ["Ge", "2c", 0, 0.5, 0.25], ["Ge", "2d", 0, 0.5, 0.75], ["Ge", "4e", 0, 0, 0.347], ["Ge", "4f", 0, 0.5, 0.5925]], "relaxed_in": "r²SCAN", "starting_structure": "a calculated one, made by putting other elements into a structure from the Materials Project or the Crystallography Open Database and relaxing it with the learned potential PET-OMat"}, "ground_state": {"method": "r²SCAN", "program": "dft", "energy_above_hull_meV_per_atom": 0, "magnetic_order": "none"}, "notes_on_the_results": {"notes": ["By Löwdin's projections, Al's p orbital along the axis of Vzz holds 0.81 electrons, and the two across it 0.63 each on average. These counts move charge from anions to cations, so they compare only between sites with like neighbours, and to about 0.03 electron. In our tests an imbalance of under 0.2 electron followed the gradient poorly.", "At Zr1, Zr2, Ge1, Ge2, Ge3, Ge4 and Ge5, a coarser mesh of k-points may change the gradient by up to a quarter, or by 0.04 × 10²¹ V/m² where it is small."]}, "run_times": {"this_property": ["r²SCAN single point with electric field gradients (12 atoms, 1,152 k-points): 22 s on 16 vCPUs (AMD EPYC).", "r²SCAN single point with electric field gradients (12 atoms, 400 k-points): 29 s on 4 vCPUs (AMD EPYC).", "r²SCAN single point (12 atoms, 400 k-points): 41 s on 4 vCPUs (AMD EPYC).", "Together these used 11 vCPU-minutes."]}}